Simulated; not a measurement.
{"formula": "FeSi2", "space_group": "P4/mmm", "property": "dilute substitutional solute", "of": {"solute": "Hf"}, "method": {"name": "r²SCAN supercell, relaxed in a fixed cell and corrected for its strain", "program": "dft", "known_error": "In pure non-magnetic metals, plain r²SCAN missed 22 measured heats of solution by 0.13 eV on average and up to 0.5, 32 changes of volume by 0.6 Å³ and up to 3.8, with transition metals' the worst, and 18 bindings with a vacancy by 0.07 eV and up to 0.2, and all three heats at saturation were 0.3 to 0.7 eV too high; no compound was checked; no magnet was checked in this functional."}, "notes": ["One atom of Hf took the place of one of Si or Fe in a ferromagnetic supercell of 54 atoms that repeats every 9.5 Å, and the atoms were relaxed in the fixed cell. Each of two unlike sites was calculated.", "The remaining notes are on the crystal's structure and ground state.", "A real form can lie above another if it is made at high pressure or temperature. DFT can also misrank two forms, as r²SCAN puts rutile above anatase, and hcp Co above bcc.", "r²SCAN puts the magnetic metals Cr, Fe and Co too low in energy beside many of their compounds, so one that has been made can seem unstable, most of all where that element is among its competing phases."], "caution": "The crystal's structure or ground state is in some doubt; see the notes after the results.", "values": {"replaces": "Si", "heat_of_solution_from_its_element_eV": 0.85, "chemical_potential_of_the_replaced_atom_for_that_heat_from_its_element_eV": -0.09, "heat_of_solution_at_saturation_eV": 2.52, "change_of_volume_Å3_per_solute_atom": 11.6}, "structure": {"cell": {"a": 2.684, "c": 5.102}, "sites": [["Fe", "1a", 0, 0, 0], ["Si", "2h", 0.5, 0.5, 0.2708]], "relaxed_in": "r²SCAN", "starting_structure": "a calculated one from the Materials Project"}, "ground_state": {"method": "r²SCAN", "program": "dft", "energy_above_hull_meV_per_atom": 71, "magnetic_order": "ferromagnetic", "kind_of_order_is_decided_in_this_method": false}, "notes_on_the_results": {"notes": ["Its heat of solution on Si is 0.85 eV, counted from hcp Hf (space group P6_3/mmc). That is for the growth of the host that favours the solute most, with a chemical potential, counted from the element at 0 K, of −0.09 eV for Si, in equilibrium with solid FeSi from the Materials Project. The heat would be 2.53 eV on Fe, in the growth that favours each. So those differences needn't be site preferences. The Hf prefers the site of Si to that of Fe by 1.85 eV where the host is grown poorest in Si, and the site of Si to that of Fe by 1.59 eV where it is poorest in Fe. At saturation the heat on Si is 2.52 eV, with chemical potentials, counted from the elements at 0 K, of −1.67 eV for Hf and −0.09 eV for Si, in equilibrium with solid FeSi from the Materials Project and solid HfFeSi₂ from the Materials Project. The higher the heat at saturation, the less dissolves.", "With the Hf on Si, relaxing moves the nearest atoms: 6 Si by between 0.03 Å inwards and 0.32 Å outwards; 4 Fe by 0.06 Å outwards. The Hf ends 0.21 Å off the site, and as nearest neighbours has 6 Si at 2.44 to 2.95 Å and 4 Fe at 2.54 Å. By the cell's stress and the host's bulk modulus, each atom of Hf would swell the crystal by 11.6 Å³, or 95% of a mean atom's volume. For the fixed cell's strain, 0.08 eV has been taken off its energy there. For a large misfit, larger cells changed the heats by up to 0.2 eV in our three tests, and may change them by more. The Hf has next to no moment. It leaves the crystal's net moment as it is.", "On Fe the Hf would change the volume by +21.1 Å³, has a moment of 0.21 μB along the host's, and has 8 Si at 2.54 Å and 4 Fe at 2.73 Å.", "No site between the atoms was calculated. Each cell was relaxed again after the Hf had been pushed 0.3 Å off its place, so that no symmetry could hold it. That gained no more than 0.02 eV. A lower form may still have been missed. Zero-point motion and the entropy of vibrations are left out.", "The remaining notes are on the crystal's structure and ground state.", "The crystal lies 71 meV per atom above another structure of this formula, a measured one (COD 2106045) in space group Cmce.", "The magnetic order is undecided, since the lowest states are too close to rank with confidence. DFT often gives a metal weak moments that the real one lacks, so this one's may not be real."]}, "run_times": {"this_property": ["Choice of a supercell: 2 s on 16 vCPUs (Intel Xeon).", "r²SCAN single point, 3 runs (3 atoms, 3,888 k-points, spin-polarised): 10 to 13 s each on 4 vCPUs, summing to 35 s.", "r²SCAN relaxation in a fixed cell, 6 runs (54 atoms, 3×3×3 k-mesh, spin-polarised): from 38 s (5 steps) to 2.4 min (7 steps) on 16 vCPUs (AMD EPYC), summing to 9.2 min.", "r²SCAN single point, 3 runs (54 atoms, 6×6×6 k-mesh, spin-polarised): 89 s to 2.5 min each on 16 vCPUs (AMD EPYC), summing to 6.2 min.", "Together these used 4.2 vCPU-hours.", "Its runs, timed or not, include those on the perfect crystal, but not any shared ones behind its elements' energies and its competing phases."]}}